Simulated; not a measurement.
{"title": "On bare anatase TiO₂(101), one Ti atom takes 3 CF₃COO", "sort": "removal by an acid", "process": "A model of a step in thermal atomic layer etching. Materials and reagents are varied systematically, so this pair needn't be a known or workable etch.", "surface": "bare anatase TiO₂(101). The reacting atom is one of the top Ti atoms, chosen for its low coordination. It starts with 5 O as neighbours.", "notation": "Each energy is that of its equation's right side less the left, so it's negative where energy is released. What isn't in square brackets is a gas.", "series": [{"series": "On oxides, a metal atom takes 3 CF₃COO", "what_changes": "the surface", "here": "bare anatase TiO₂(101)"}, {"series": "On bare anatase TiO₂(101), one Ti atom takes 3 of an anionic ligand", "what_changes": "the ligand", "here": "CF₃COO"}, {"series": "On bare anatase TiO₂(101), one Ti atom takes one CF₃COO after another", "what_changes": "their number", "here": 3}], "method": {"slab": "The slab was cut from the bulk crystal, with 4 corrugated layers, of which the lowest is held. Its back is bare and relaxed. For this record DFT relaxed all but the 48 held atoms of the slab's 192 (Ti₆₄O₁₂₈), in a periodic cell of 12.73 by 12.73 Å at 107° (1.55 nm²) that is 32.5 Å high.", "dft": "Plane-wave PAW DFT in our DFT code, with a cutoff of 570 eV (around which the plane waves fade out), the Γ point alone, Gaussian smearing of 0.02 eV and a dipole correction. Each gas is one molecule in a box, at the same cutoff. Structures were converged on r²SCAN+rVV10's own forces, to 0.03 eV/Å unless a doubt says otherwise, by our optimiser, in which a learned potential only chooses the next point. Each energy is then a single point with a search for lower electronic states, magnetic ones included. The values in HSE06-D3(BJ), rev-vdW-DF2, RPBE and ωB97M-V are such single points on r²SCAN+rVV10's structures, and not those methods' own minima or saddles. RPBE has no dispersion term, so can put a state that dispersion binds, as it does a large adsorbed molecule, far too high.", "search": "Each changed surface was searched with the potential PET-MAD-S 1.6, learned from r²SCAN without spin, with D3(BJ) added, in 432 to 864 relaxations from random starts, short hot dynamics, ligands placed anew, hops of anions and hops of protons. Only forms in which every ligand is whole and bonded to the reacting atom, and no other metal atom has moved by over 1.6 Å, were counted. Those counts include a deeper search, from new starts and with more moves of anions, for the surface with 2 CF₃COO on its Ti atom and 2 H on its O atoms and the surface with 3 CF₃COO on its Ti atom and 3 H on its O atoms. More starts were then made from these states' forms and their relatives' (with other ligands, or more or fewer, on this slab or a like one), and most were first relaxed and ranked with a second learned potential. Such a start led DFT to the given form of [the surface with 2 CF₃COO on its Ti atom and 2 H on its O atoms] and [the surface with 3 CF₃COO on its Ti atom and 3 H on its O atoms]. This record's counts and times leave out that ranking, and the starts that weren't kept. Molecules' shapes and spins were searched with the learned potential OrbMol-v2. DFT relaxed the lowest one or few of each, and its own lowest is given. A lower form may exist."}, "known_errors": ["This sort missed our check against whether acetylacetone etches oxide powders continuously, a little or not at all, which tests only an order. Over 9 cases, the energy of an atom's whole removal from one flat face in r²SCAN+rVV10 put 7 of 20 like pairs (35%) in the measured order, where the mark was 75% and chance gives 50%. So these energies alone don't tell which oxides an acid etches. No other acid was tested. Split afterwards, 4 of 6 pairs of one valence were right, but only 3 of the other 14. The likely reason is that these energies lack the entropy of the gas that is used up, and so favour a metal that takes more ligands.", "A search with twice the effort and another seed led DFT to a form of one of the changed surfaces over 0.1 eV lower in 11 of 46 repeated cases (by up to 1.33 eV). Those repeats were made without any deeper search. On halides, slabs with 1.5 to 2.1 times the atoms changed 12 cases' energies by 0.076 eV on average (2.1% of their mean size), and by at most 0.22. VASP, on the same structures and where it found the same total moments, changed 26 cases' energies by 0.035 eV on average (1.3% of their mean size), and by at most 0.18. A finer k-mesh changed 24 cases' energies by 0.007 eV on average (0.2% of their mean size), and by at most 0.08.", "With two or more ligands on the atom, one search alone can miss a far lower form. ", "Molecules and crystals passed our check of the changes between like cases, against measured or tabulated enthalpies, which include the vibrations that these energies lack. r²SCAN+rVV10's mean errors, with their shares of the enthalpies' mean size, were 0.17 eV (5%) for 19 sublimations of halides, 0.10 eV (9%) for 13 gaseous dimers and adducts, 0.31 eV (33%) for 9 gas reactions that each exchange two to four F for Cl (half of it from InF₃ alone) and 0.33 eV (35%) for 4 reactions that form gaseous acetylacetonates. In the first two groups its values mostly lie above the enthalpies. On r²SCAN+rVV10's structures the four shares were 4, 8, 50 and 52% in HSE06-D3(BJ); 11, 10, 39 and 46% in rev-vdW-DF2; 43, 42, 41 and 53% in RPBE; 4, 5, 35 and 24% in ωB97M-V.", "Energies are electronic ones, extrapolated to no smearing, with no zero-point, thermal or entropy terms and no spin–orbit coupling. They hold for this slab and coverage, and the slab's size wasn't varied for this case.", "These are differences between minima. No barrier was calculated, nor any decomposition of the ligands, and each gas is the one written molecule, though some would condense or form larger ones."], "values": [{"quantity": "energy to take up the last ligand from its acid", "definition": "[the surface with 2 CF₃COO on its Ti atom and 2 H on its O atoms] + CF₃COOH → [the surface with 3 CF₃COO on its Ti atom and 3 H on its O atoms]", "eV": {"r²SCAN+rVV10": -0.86, "HSE06-D3(BJ)": -0.66, "rev-vdW-DF2": -0.51, "RPBE": 0.61, "ωB97M-V": -0.81}, "agreement": "The 4 methods with dispersion agree on the sign, and span 0.35 eV, or 41% of r²SCAN+rVV10's value. RPBE, without dispersion, has the opposite sign to r²SCAN+rVV10."}], "notes": ["With 2 CF₃COO, 1 of the surface's own O has changed site. That state's energy includes this, on which the methods can differ much.", "In the search for the surface with 3 CF₃COO on its Ti atom and 3 H on its O atoms, the learned potential met a form 0.13 eV below the given one, in which a ligand was no longer bonded to the reacting atom, and which DFT didn't calculate. That form was passed over, so the state may be metastable.", "With 3 CF₃COO, 1 of the surface's own O has changed site. That state's energy includes this, on which the methods can differ much.", "With 3 CF₃COO, a ligand is mainly bonded to a neighbouring Ti atom."], "states": {"about": "All of these are r²SCAN+rVV10's, unless a key names another method. An atom's number is its place in the cell, and a bonded neighbour is any atom within about 1.3 times the sum of the covalent radii. A slab's gap and edges are those of the whole thin slab at its k-points, surface states and underside included, so they aren't the material's own. The dipole is the whole cell's, and is positive where its positive end is on top. Numbers differ from state to state. Positions are those of the reacting atom, its ligands and their bonded neighbours, or of the atoms around a vacancy, with the vacuum along +z.", "each": [{"state": "the starting surface", "formula": "Ti₆₄O₁₂₈", "bonded_neighbours_Å": {"Ti181": "O149 1.77, O189 1.82, O173 1.97, O175 1.97, O164 2.03"}, "bonds_that_tie_it_to_the_surface_Å": {"Ti181": [1.77, 1.82, 1.97, 1.97, 2.03]}, "bader_charges_e": {"Ti181": 2.29}, "gap_eV": {"r²SCAN+rVV10": 2.84, "HSE06-D3(BJ)": 3.98}, "band_edges_from_the_vacuum_eV": {"r²SCAN+rVV10": {"highest_filled": -7.83, "lowest_empty": -4.99}, "HSE06-D3(BJ)": {"highest_filled": -8.55, "lowest_empty": -4.58}}, "dipole_e_Å": 0.01}, {"state": "the surface with 2 CF₃COO on its Ti atom and 2 H on its O atoms", "formula": "Ti₆₄C₄H₂O₁₃₂F₆", "other_starts_relaxed_by_dft_lie_higher_by_eV": [0.54, 0.54, 0.62], "bonded_neighbours_Å": {"Ti181": "O164 1.84, O149 1.86, O175 1.91, O173 1.97, O201 2.01, O202 2.50", "H193": "O189 0.97", "H194": "O189 0.97"}, "bonds_that_tie_it_to_the_surface_Å": {"Ti181": [1.84, 1.86, 1.91, 1.97]}, "ligands'_bonds_to_metal_atoms_Å": ["CF₃COO: O195–Ti183 2.14, O201–Ti181 2.01", "CF₃COO: O202–Ti157 2.12, O202–Ti181 2.50, O208–Ti182 2.19"], "rise_from_its_starting_place_Å": 0.07, "bader_charges_e": {"Ti181": 2.34, "O195": -1.22, "O201": -1.22, "O202": -1.26, "O208": -1.23, "sum over the ligands": -1.43}, "gap_eV": {"r²SCAN+rVV10": 2.82, "HSE06-D3(BJ)": 3.96}, "dipole_e_Å": -0.17}, {"state": "the surface with 3 CF₃COO on its Ti atom and 3 H on its O atoms", "formula": "Ti₆₄C₆H₃O₁₃₄F₉", "other_starts_relaxed_by_dft_lie_higher_by_eV": [0.21, 0.28, 0.54, 0.68, 0.8], "bonded_neighbours_Å": {"Ti181": "O164 1.86, O149 1.89, O175 1.96, O173 2.04, O209 2.11, O210 2.17", "H193": "O189 0.97", "H194": "O186 0.97", "H195": "O189 0.97"}, "bonds_that_tie_it_to_the_surface_Å": {"Ti181": [1.86, 1.89, 1.96, 2.04]}, "ligands'_bonds_to_metal_atoms_Å": ["CF₃COO: O196–Ti157 2.15, O196–Ti181 2.60, O202–Ti182 2.09", "CF₃COO: O203–Ti183 2.05, O209–Ti181 2.11", "CF₃COO: O210–Ti181 2.17, O216–Ti179 2.06"], "rise_from_its_starting_place_Å": 0.35, "bader_charges_e": {"Ti181": 2.35, "O196": -1.26, "O202": -1.22, "O203": -1.21, "O209": -1.22, "O210": -1.23, "O216": -1.23, "sum over the ligands": -2.11}, "gap_eV": {"r²SCAN+rVV10": 2.65, "HSE06-D3(BJ)": 3.83}, "band_edges_from_the_vacuum_eV": {"r²SCAN+rVV10": {"highest_filled": -8.05, "lowest_empty": -5.4}, "HSE06-D3(BJ)": {"highest_filled": -8.87, "lowest_empty": -5.04}}, "dipole_e_Å": -0.38}, {"state": "CF₃COOH", "formula": "C₂HO₂F₃", "bonded_neighbours_Å": {"H1": "O2 0.97"}, "bader_charges_e": {"H1": 0.61, "O8": -1.18}}]}, "run_times": ["r²SCAN+rVV10 relaxation in our DFT code, with the learned potential PET-MAD choosing the steps, 12 runs (192 to 216 atoms): 115 to 888 s each on 16 vCPUs (AMD EPYC, AMD EPYC 9755, Intel Xeon).", "r²SCAN+rVV10 single point in our DFT code, with a search for lower electronic states, 12 runs (192 to 216 atoms): 290 to 1,144 s each on 16 vCPUs (AMD EPYC, AMD EPYC 9755, Intel Xeon, Intel Xeon 6975P-C).", "search for low forms with the learned potential PET-MAD and D3(BJ), 7 runs (195 to 216 atoms): 2,236 to 13,951 s each on 16 vCPUs (AMD EPYC, Intel Xeon).", "search for low forms with the learned potential PET-MAD and D3(BJ) (192 atoms): 4,160 s on 32 vCPUs (AMD EPYC).", "rev-vdW-DF2 single point in our DFT code, with a search for lower electronic states, 3 runs (192 to 216 atoms): 201 to 262 s each on 16 vCPUs (AMD EPYC, AMD EPYC 9755).", "RPBE single point in our DFT code, with a search for lower electronic states, 3 runs (192 to 216 atoms): 111 to 240 s each on 16 vCPUs (AMD EPYC 9755, Intel Xeon).", "HSE06-D3(BJ) single point in our DFT code, with a search for lower electronic states (192 atoms): 30 s on one H200.", "ωB97M-V single point in our DFT code, with a search for lower electronic states (192 atoms): 55 s on one H200.", "HSE06-D3(BJ) single point in our DFT code, with a search for lower electronic states, 2 runs (208 to 216 atoms): 30 to 31 s each on one H100.", "ωB97M-V single point in our DFT code, with a search for lower electronic states, 2 runs (208 to 216 atoms): 81 to 87 s each on one H100.", "search for a molecule's low forms with the learned potential OrbMol-v2 (8 atoms): 22 s on 8 vCPUs (AMD EPYC).", "r²SCAN+rVV10 relaxation of a molecule in our DFT code, with the learned potential OrbMol-v2 choosing the steps (8 atoms): 20 s on 16 vCPUs (AMD EPYC).", "r²SCAN+rVV10 single point of a molecule in our DFT code, with a search for lower electronic states (8 atoms): 38 s on 8 vCPUs (AMD EPYC).", "rev-vdW-DF2 single point of a molecule in our DFT code, with a search for lower electronic states (8 atoms): 27 s on 8 vCPUs (AMD EPYC).", "RPBE single point of a molecule in our DFT code, with a search for lower electronic states (8 atoms): 14 s on 8 vCPUs (AMD EPYC).", "HSE06-D3(BJ) single point of a molecule in our DFT code, with a search for lower electronic states (8 atoms): 15 s on one H200.", "ωB97M-V single point of a molecule in our DFT code, with a search for lower electronic states (8 atoms): 19 s on one H200."]}